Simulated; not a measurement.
{"formula": "CaMnO2", "space_group": "R-3m", "property": "orbital make-up of the electronic states", "method": {"name": "r²SCAN+U (U = 1.7 eV on Mn), with Löwdin's projections of the states", "program": "our DFT code", "known_error": "In our tests on eleven compounds of Cr to Ni, VASP's U, which acts on other orbitals than our DFT code's, gave the d states 1 to 9 points more of the valence edge, in one made the lowest empty state another band's, and moved the d states' centre up by up to 0.4 eV and the anion's p down by up to 0.6 in the five where those were compared, while another choice of orbitals often changes a share by 10 to 60% of itself."}, "notes": ["Our DFT code projects the states on free atoms' orbitals, made orthogonal by Löwdin's method, and our own script averages over energy, so counts and shares are approximate.", "A shell's centre is the mean energy of the middle 80% of its filled states, over all its element's atoms, and its marks are the means around their 10% and 90% points. Its count includes its share of the bonds, so a formally empty shell has one too.", "What a shell has below the lowest energy that is counted, as in the 2s bands of N, O and F, is left out, so its count can be short.", "Energies are from the valence-band top, and states are counted down to −12 eV. A shell may have gaps between its marks, so its centre is a mean and needn't be a level. Weight in a distant band can pull a mark far out, and the centre too.", "The U lowers the filled states of the shell that it acts on and raises the empty ones, so these figures depend on its size.", "The shares of the highest filled and the lowest empty state are means over any states that are degenerate with them. Those within 0.3 eV can differ, since a flatter band nearby can outweigh that state.", "The empty d shell of Ca is projected on for the shares, and not for the counts.", "The d shell of Ca is wide enough to take in part of the neighbours' states, so its weight in the filled states can be too high.", "The remaining notes are on the crystal's structure and ground state.", "In our tests on oxides of divalent Mn or Ni, the gap in r²SCAN with a U was mostly too narrow, by up to 1.8 eV.", "r²SCAN+U can choose the wrong magnetic order, or give one to a crystal that really has none."], "caution": "Some of these results are doubtful; see the notes after them.", "structure": {"cell": {"a": 3.277, "c": 15.836}, "sites": [["Ca", "3a", 0, 0, 0], ["Mn", "3b", 0, 0, 0.5], ["O", "6c", 0, 0, 0.2457]], "relaxed_in": "r²SCAN+U (U = 1.7 eV on Mn)", "starting_structure": "a calculated one from the Materials Project"}, "values": {"filled_shells": {"Mn 3d": {"electrons_per_atom": 5.2, "centre_eV": -2.54, "lower_mark_eV": -4.3, "upper_mark_eV": -0.2}, "O 2p": {"electrons_per_atom": 5.3, "centre_eV": -2.95, "lower_mark_eV": -4.4, "upper_mark_eV": -1.0}}, "shares_within_0.3_eV_of_the_valence_band_top_percent": {"O 2p": 48, "Mn 3d": 45, "Ca 3d": 3, "the rest": 4}, "shares_within_0.3_eV_of_the_conduction_band_bottom_percent": {"Mn 3d": 12, "Ca 3d": 10, "O 2p": 4, "the rest": 74}, "shares_of_the_highest_filled_state_percent": {"O 2p": 52, "Mn 3d": 42, "Ca 3d": 2, "the rest": 3}, "shares_of_the_lowest_empty_state_percent": {"Mn 3d": 3, "O 2p": 1, "Ca 3d": 1, "the rest": 96}}, "ground_state": {"method": "r²SCAN+U", "program": "our DFT code", "energy_above_hull_meV_per_atom": 23, "magnetic_order": "antiferromagnetic"}, "notes_on_the_results": {"notes": ["The rest of the states lies in shells that aren't named, such as most elements' outer s, or in no orbital, as between the atoms. At the conduction-band bottom it is so large that the named shells are a poor description. Most metals' empty p shells aren't projected on, so their neighbours' counts and shares take in part of that weight.", "The remaining notes are on the crystal's structure and ground state.", "In its magnetic order, a distortion shifts atoms by up to 0.02 Å, which is averaged out in the structure that is given."]}, "run_times": {"this_property": ["Our DFT code, r²SCAN+U single point with density of states, 2 runs (16 atoms, 5×5×5 k-mesh, 1,100-point k-mesh for the density of states, spin-polarised): 39 to 40 s each on 16 vCPUs (AMD EPYC).", "Of these, the runs added for the analysis of the shells (methods run: r²SCAN+U) used 10 vCPU-minutes.", "Of these, the runs added for the analysis of the band edges (methods run: r²SCAN+U) used 11 vCPU-minutes.", "A calculation may also rest on runs that weren't added for it."]}}